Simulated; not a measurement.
{"formula": "Ni3PtSi4", "space_group": "Pm", "property": "surface energy and work function", "of": {"face": "(0 0 1)", "terminations": ["half a plane of Si, with Ni at 0.58 Å, Ni at 1.22 Å, Si at 1.77 Å and Si at 2.69 Å beneath it as cut", "half a plane of Si, with Si at 0.97 Å and Pt at 1.62 Å beneath it as cut"]}, "method": {"name": "r²SCAN on a slab", "program": "dft", "known_error": "In our r²SCAN tests, work functions were 0.2 eV too low on average and up to 0.7 (37 faces of 16 crystals), and five elements' mean surface energies within 21% of measurement; compounds' are untested."}, "notes": ["The slab has no spin, so any moment that Ni would take up at the face is left out.", "The surface stress is rough: in our test on one face of a metal, it went from 0.8 to 1.9 N/m with the mesh and the thickness.", "The cut leaves half of one plane on each side, and a face that ends in a whole plane can have very different values.", "The cut breaks 25.2 Ni–Si (2.30 to 2.50 Å), 11.2 Ni–Pt (2.78 Å), 5.6 Si–Si (2.64 Å) and 2.8 Pt–Si (2.37 Å) bonds per nm², for the two new faces together.", "The slab's two sides differ, so its energy and stress are their means, and any pair of numbers is in the order of the terminations.", "The slab is bare and stoichiometric. A learned potential (PET-OMat) chose its cut and starting positions, from which r²SCAN relaxed it, with its middle held. A reconstruction may have been missed, and no other thickness was tried.", "The values leave out spin–orbit coupling."], "structure": {"cell": {"a": 5.222, "b": 3.413, "c": 5.712, "beta": 90.22}, "sites": [["Ni", "1a", 0, 0, 0], ["Ni", "1a", 0.4937, 0, 0.8878], ["Ni", "1b", 0.5074, 0.5, 0.5102], ["Pt", "1b", 0.007, 0.5, 0.3851], ["Si", "1a", 0.3389, 0, 0.2704], ["Si", "1a", 0.8146, 0, 0.6292], ["Si", "1b", 0.1911, 0.5, 0.7905], ["Si", "1b", 0.6756, 0.5, 0.1011]], "relaxed_in": "r²SCAN", "starting_structure": "a guess, made by putting other elements into another crystal's structure, and relaxing or resizing it with learned potentials", "slab": {"atoms": 48, "thickness_A": 17.1, "surface_cell": {"a": 5.22, "b": 6.83, "gamma": 90.0}}}, "values": {"mean_surface_energy_J_per_m2": 1.74, "work_function_eV": [4.56, 4.73], "mean_tensile_surface_stress_averaged_over_directions_N_per_m": 1.4, "outer_atoms_move_out_from_slab_middle_A": [{"Si": -0.4}, {"Si": -0.19}]}, "ground_state": {"method": "r²SCAN", "program": "dft", "energy_above_hull_meV_per_atom": 8, "magnetic_order": "none"}, "notes_on_the_results": {"notes": ["Another cut of this face gives 1.76 J/m², as the mean of its two sides."]}, "run_times": {"this_property": ["The learned potential PET-OMat, first guess at the structure, which DFT may not use (8 atoms): 10 s on 4 vCPUs (AMD EPYC).", "The learned potential PET-OMat, screening and relaxations of candidate slabs, 3 runs (at most 112 atoms): from 46 s (1 face) to 3.9 min (15 faces) on 16 vCPUs (AMD EPYC), summing to 5.7 min.", "r²SCAN relaxation in a fixed cell, 5 runs (cell with vacuum): from 40 s (24 atoms, 77 k-points, 5 steps) to 2.3 min (48 atoms, 42 k-points, 8 steps) on 16 vCPUs (AMD EPYC), summing to 7.0 min.", "r²SCAN single point, 8 runs: from 27 s (8 atoms, 2,080 k-points) to 3.4 min (48 atoms, 88 k-points, cell with vacuum) on 16 vCPUs (AMD EPYC), summing to 11 min.", "Together these used 6.3 vCPU-hours.", "These runs were for 5 cuts of its faces together."]}}